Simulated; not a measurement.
{"formula": "SrMg2V2O8", "space_group": "I4_1cd", "property": "surface energy and band edges", "of": {"face": "(1 1 2)", "terminations": ["O, with 2 O (out of 3 O) at 0.25 Å, Mg at 0.74 Å, V at 0.98 Å, O at 1.19 Å, 2 O (out of 3 O) at 1.42 Å and Sr2V at 1.61 Å beneath it as cut", "O (out of 3 O), with O (out of 3 O) at 1.21 Å and 2 O at 1.51 Å beneath it as cut"]}, "method": {"name": "r²SCAN on a slab", "program": "dft"}, "notes": ["The cut isn't flat, but goes round some atoms.", "The slab's two sides differ, so its energy and stress are their means, and any pair of numbers is in the order of the terminations.", "The slab is bare and stoichiometric. A learned potential (PET-OMat) chose its cut.", "The remaining notes are on the crystal's structure and ground state.", "In our tests on thirteen oxides of pentavalent V, the gap in r²SCAN was from 13% narrower than the measured one to 30% wider, and more often wider."], "caution": "Some of these results are doubtful; see the notes after them.", "structure": {"cell": {"a": 12.23, "c": 8.446}, "sites": [["Sr", "8a", 0, 0, 0], ["Mg", "16b", 0.1662, 0.1688, 0.2825], ["V", "16b", 0.0807, 0.2604, 0.9129], ["O", "16b", 0.001, 0.1723, 0.3165], ["O", "16b", 0.0024, 0.3538, 0.5032], ["O", "16b", 0.157, 0.1821, 0.043], ["O", "16b", 0.16, 0.3305, 0.7763]], "relaxed_in": "r²SCAN", "starting_structure": "a calculated one from the Materials Cloud three-dimensional crystals database, as copied in the data set Massive Atomic Diversity", "slab": {"atoms": 260, "thickness_A": 19.0, "surface_cell": {"a": 9.62, "b": 17.3, "gamma": 90.0}}}, "values": {"mean_surface_energy_J_per_m2": null, "ionisation_energy_eV": null, "electron_affinity_eV": null}, "ground_state": {"method": "r²SCAN", "program": "dft", "energy_above_hull_meV_per_atom": 0, "magnetic_order": "none"}, "notes_on_the_results": {"notes": ["As cut, the slab has an electric field inside, from a polar cut or from charge that passes between its sides, and it wasn't relaxed. Another termination of this face needn't have one. Such a field tilts a slab's levels, and makes its energy depend on its thickness. So its figures are unreliable, and none is given as a value.", "The cut breaks 12.0 Mg–O (2.03 to 2.14 Å) and 7.2 Sr–O (2.75 to 2.86 Å) bonds per nm², besides 4.8 Sr–O (3.40 Å) contacts, for the two new faces together."], "on_the_method": {"known_error": "None applies, since it gives no value."}}, "run_times": {"this_property": ["The learned potential PET-OMat, first guess at the structure, which DFT may not use (52 atoms): 12 s on 4 vCPUs (Intel Xeon).", "The learned potential PET-OMat, screening and relaxations of candidate slabs, 8 runs: from 8 s (at most 128 atoms) to 13 min (at most 200 atoms, 5 faces) on 16 vCPUs, summing to 39 min.", "r²SCAN single point, 15 runs: from 38 s (104 atoms, 4 k-points, cell with vacuum) to 22 min (156 atoms, 36 k-points, cell with vacuum) on 16 vCPUs (Intel Xeon), summing to 95 min.", "r²SCAN single point (52 atoms, 24 k-points): 63 s on 4 vCPUs (Intel Xeon).", "r²SCAN single point, 2 runs (260 atoms, 24 k-points, cell with vacuum): 14 to 19 min each on 32 vCPUs (Intel Xeon).", "r²SCAN single point, 2 runs (52 atoms): 35 s (3×3×3 k-mesh) and 67 s (36 k-points) on 4 vCPUs (Intel Xeon 6975P-C).", "r²SCAN single point (52 atoms, 42 k-points): 30 s on 16 vCPUs (AMD EPYC).", "r²SCAN relaxation in a fixed cell, 2 runs (4 k-points, cell with vacuum): 1.9 min (104 atoms, 7 steps) and 2.4 min (156 atoms, 5 steps) on 16 vCPUs (Intel Xeon).", "r²SCAN single point with band energies (156 atoms, 9 k-points, bands at 17 k-points, cell with vacuum): 4.9 min on 16 vCPUs (Intel Xeon).", "r²SCAN single point with band energies (52 atoms, 3×3×3 k-mesh, bands at 1 k-point): 69 s on 4 vCPUs (Intel Xeon).", "HSE06 single point with band energies (52 atoms, 3×3×3 k-mesh, bands at 2 k-points): 1.9 min on 32 vCPUs (AMD EPYC).", "HSE06 single point (104 atoms, 4 k-points, cell with vacuum): 4.8 min on 16 vCPUs (Intel Xeon).", "Together these used 58 vCPU-hours.", "These runs were for 6 cuts of its faces together."]}}